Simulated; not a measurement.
{"formula": "BaPt4Sn4", "space_group": "P4_2/n", "property": "orbital make-up of the electronic states", "method": {"name": "r²SCAN, with Löwdin's projections of the states", "program": "our DFT code", "known_error": "In our tests on 61 crystals, our DFT code and VASP agreed within 0.05 eV on a centre and 1 point on a share nine times in ten, but another choice of orbitals often changes a share by 10 to 60% of itself, and typically moves a centre by 0.1 eV, or by 0.3 for an early metal's d and 0.7 for a metal's p."}, "notes": ["Our DFT code projects the states on free atoms' orbitals, made orthogonal by Löwdin's method, and our own script averages over energy, so counts and shares are approximate.", "A shell's centre is the mean energy of the middle 80% of its filled states, over all its element's atoms, and its marks are the means around their 10% and 90% points. Its count includes its share of the bonds, so a formally empty shell has one too.", "Energies are from the Fermi level, and states are counted down to −12 eV, or −17 for Ba 5p, Sn 5s and Sn 5p. A shell may have gaps between its marks, so its centre is a mean and needn't be a level. Weight in a distant band can pull a mark far out, and the centre too.", "Densities of states are of both spins, and are converged to about 5%, except beside narrow peaks and in dips. Those at the Fermi level are averaged over about 0.1 eV, so beside a steep edge they take in its tail.", "The rest of the states lies in shells that aren't named, such as most elements' outer s, or in no orbital, as between the atoms. Most metals' empty p shells aren't projected on, so their neighbours' counts and shares take in part of that weight.", "The empty d shell of Ba is projected on for the shares, and not for the counts.", "The d shell of Ba is wide enough to take in part of the neighbours' states, so its weight at the Fermi level can be too high.", "These states are calculated without spin–orbit coupling, which would split Ba 5p, Pt 5d and Sn 5p."], "values": {"filled_shells": {"Ba 5p": {"electrons_per_atom": 6.0, "centre_eV": -14.25, "lower_mark_eV": -14.3, "upper_mark_eV": -14.1}, "Pt 5d": {"electrons_per_atom": 9.1, "centre_eV": -3.54, "lower_mark_eV": -5.3, "upper_mark_eV": -2.1}, "Sn 5s": {"electrons_per_atom": 1.5, "centre_eV": -7.78, "lower_mark_eV": -10.3, "upper_mark_eV": -2.3}, "Sn 5p": {"electrons_per_atom": 2.7, "centre_eV": -3.72, "lower_mark_eV": -7.4, "upper_mark_eV": -0.8}}, "states_at_the_fermi_level_per_eV_per_atom": 0.32, "mean_states_per_eV_per_atom_in_ranges_from_the_fermi_level": {"−1.5 to 0 eV": 0.39, "−0.3 to 0 eV": 0.31, "0 to 0.3 eV": 0.31, "0 to 1.5 eV": 0.41}, "shares_at_the_fermi_level_percent": {"Sn 5p": 43, "Pt 5d": 26, "Ba 5d": 14, "Sn 5s": 5, "the rest": 12}, "states_at_the_fermi_level_per_eV_per_atom_of_its_element": {"Ba 5d": 0.42, "Pt 5d": 0.19, "Sn 5s": 0.037, "Sn 5p": 0.31}}, "structure": {"origin_choice": 2, "cell": {"a": 9.1, "c": 5.291}, "sites": [["Ba", "2a", 0.25, 0.25, 0.25], ["Pt", "8g", 0.0792, 0.58, 0.6776], ["Sn", "8g", 0.1181, 0.6288, 0.1724]], "relaxed_in": "r²SCAN", "starting_structure": "a calculated one from the Alexandria database"}, "ground_state": {"method": "r²SCAN", "program": "our DFT code", "energy_above_hull_meV_per_atom": 69, "magnetic_order": "none"}, "notes_on_the_results": {"notes": ["Within 1.5 eV of the Fermi level the density of states, per eV and atom and averaged over about 0.1 eV, is highest (0.61) at −1.10 eV. Within 1.5 eV of the Fermi level it is lowest (0.24) at −0.75 eV."]}, "run_times": {"this_property": ["Our DFT code, r²SCAN single point with density of states, 2 runs (18 atoms, 112 k-points, 832-point k-mesh for the density of states): 83 s to 1.9 min each on 16 vCPUs (Intel Xeon).", "Of these, the runs added for the analysis of the shells (methods run: r²SCAN) used 30 vCPU-minutes.", "Of these, the runs added for the analysis of the Fermi level (methods run: r²SCAN) used 22 vCPU-minutes.", "A calculation may also rest on runs that weren't added for it."]}}